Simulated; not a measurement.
{"step": "MoOBr* → MoBr* + O*", "face": "Mo₃Si(110)", "about": "Part of a network of reactions for the thermal atomic layer deposition of Mo3Si on itself. The slab was cut from the crystal at rev-vdW-DF2's lattice (a = 4.891 Å), and is 6.7 Å thick, with its lowest 44% of atoms held and Si outermost. In rev-vdW-DF2 it had the lowest surface energy of 15 endings of 5 low-index faces that aren't polar, each in its smallest cell, at chemical potentials midway between those of the film's equilibria with its two neighbouring solids. In rev-vdW-DF2's tests of this slab with Cl, CO and an adatom, a finer k-mesh than the energies' moved an energy of adsorption by up to 0.008 eV (0.5%), a wider cell (where the site was the same) by 0.005 eV (0.3%), and more held layers by 0.05 eV (3.1%), where the percentages are of those energies' mean size.", "method": "Plane-wave PAW DFT in our DFT code. rev-vdW-DF2 made the structures and vibrations, from starts that learned potentials proposed, and r²SCAN+rVV10, optB88-vdW and RPBE are single points on those structures. optB88-vdW is close kin to rev-vdW-DF2, so their agreement shows little, and RPBE has no dispersion, so it binds large fragments too weakly. A star marks what is adsorbed. Each fragment is alone in its cell on a clean face, where a film that grows is crowded and rough. Energies are electronic, with no zero-point energy unless they say so. The slab is Mo48Si24, with its lowest 32 atoms held, in a cell of 1.35 nm² by 22.5 Å, with a dipole correction. Its k-mesh is 2×2 shifted for structures and 3×3 shifted for energies, which are extrapolated from a Gaussian smearing of 0.2 eV. Each energy had a search for lower electronic states. rev-vdW-DF2's also tested for a magnet, and the other methods have spin only where it found one. Wavenumbers are with the slab held still, so by the reduced mass the stretch of a bond to one of its atoms is too low, by up to about half where that atom is much the lighter. Reactants and products are each at their lowest found, and apart, from runs that aren't among those timed here. Atoms count as bonded within 1.22 times the sum of their covalent radii plus 0.1 Å, and hollows of different stacking aren't told apart.", "search": "The learned potential PET-MAD began 18 scans and 40 guesses with the bonds half made, and refined the lowest, which it also tried at 24 other places. Another learned potential climbed from 32 copies of the lowest tops. DFT tried 3 of the lowest paths, and a lower one may exist. Moves between sites and conformers are taken to be faster than the step. One calculator jumped between all these structures, which is the likely cause of any warning on its trajectory's energy.", "known_errors": ["Against 15 barriers of small molecules on Ru, Rh, Ir and NiAl, derived from measurements (three are those of functionals that match molecular beams, one of them RPBE), the mean absolute error was 0.41 eV (46% of the mean size) in rev-vdW-DF2, 0.50 (55%) in r²SCAN+rVV10, 0.35 (39%) in optB88-vdW and 0.16 (18%) in RPBE. On average rev-vdW-DF2 put the 7 from the gas 0.56 eV (77%) too low, the 5 splittings on the surface 0.29 eV (31%) too low and the 3 recombinations 0.28 eV (22%) too high. In rev-vdW-DF2, 29 differences between them of over 0.2 eV (0.87 on average) were 58% off, and 86% had the right sign. So rev-vdW-DF2 missed our pass mark (0.2 eV and 25%, with differences under 50% off and 85% right in sign). RPBE met it. Trends between faces are barely tested. No measured case had a halogen, a precursor or a large ligand, or was on Mo or a silicide.", "In all 26 whole reactions that were checked against tabulated enthalpies (of metal halides, carbonyls and RuO₄), all four methods put the way from the gaseous precursor to the film too far uphill, by a mean 1.6 to 1.9 eV a molecule (47% to 57% of the mean size). Their spread doesn't show this error, and how it's shared among the steps is unknown.", "A random 162 steps were searched again on PET-MAD alone, about three times as hard and from another seed. In rev-vdW-DF2 its top was over 0.1 eV lower (about 14% of a typical barrier) in 24, and that much higher in 11. Only 10 of the lower ones were converged saddles that lead to the products, and those were at most 0.5 eV lower.", "As a test of the program alone, VASP made r²SCAN+rVV10 single points on the same structures for 1099 steps of smaller fragments without spin. Its barriers differed from our DFT code's by a mean 0.004 eV (0.6% of their mean size), and by at most 0.03."], "outcome": "The top is a saddle that was converged on DFT's forces, with a negative curvature along its mode. DFT relaxations from its two sides gave the structures before and after it. Those could stop at 0.05 eV/Å, so either may be a shelf and no true minimum.", "top_above_the_reactants_eV": {"rev-vdW-DF2": 0.88, "r²SCAN+rVV10": 0.99, "optB88-vdW": 0.86, "RPBE": 0.89, "range": "0.13 eV, 14% of their mean size (0.13 eV without RPBE)"}, "reaction_energy_eV": {"rev-vdW-DF2": 0.31, "r²SCAN+rVV10": 0.42, "optB88-vdW": 0.31, "RPBE": 0.29, "range": "0.13 eV, 39% of their mean size (0.11 eV without RPBE)", "signs": "agree"}, "rates": {"about": "By transition-state theory, at kT/h over the highest in free energy of the top and the two sides, with no tunnelling, diffusion or count of equivalent paths. Where two fragments meet, a constant is per site, and is to be multiplied by both coverages. The adsorbate's atoms vibrate harmonically on a rigid slab, with imaginary modes and those under 50 cm⁻¹ raised to that, which understates the entropy of what is loosely bound.", "°C": [200, 300, 400], "forward": {"rev-vdW-DF2_zero_point_change_to_the_top_eV": -0.02, "rev-vdW-DF2_prefactor_over_the_top_at_300_°C_per_s": "9.5e+12", "log10_rate_constant_per_s": {"rev-vdW-DF2": [3.9, 5.5, 6.6], "r²SCAN+rVV10": [2.6, 4.5, 5.8], "optB88-vdW": [4.1, 5.7, 6.8], "RPBE": [3.7, 5.3, 6.5], "range": [1.5, 1.2, 1.0], "range_without_RPBE": [1.5, 1.2, 1.0]}}, "backward": {"rev-vdW-DF2_zero_point_change_to_the_top_eV": -0.02, "rev-vdW-DF2_prefactor_over_the_top_at_300_°C_per_s": "7.7e+12", "log10_rate_constant_per_s": {"rev-vdW-DF2": [7.1, 8.1, 8.8], "r²SCAN+rVV10": [7.0, 8.0, 8.8], "optB88-vdW": [7.2, 8.3, 9.0], "RPBE": [6.7, 7.8, 8.6], "range": [0.5, 0.5, 0.4], "range_without_RPBE": [0.2, 0.3, 0.2]}}}, "in_rev-vdW-DF2": {"apart": {"MoOBr*": "Mo to 3 Mo and 2 Si; O to 1 Mo and 1 Si", "MoBr*": "Mo to 3 Mo and 3 Si", "O*": "O to 2 Mo and 1 Si"}, "along_the_path": {"before": {"eV_against_the_top_on_the_structures_mesh": -0.12, "parting_Mo1–O3_Å": 2.15, "bonded": "Mo to 3 Mo and 3 Si; O to 2 Mo and 1 Si"}, "top": {"eV_against_the_top_on_the_structures_mesh": 0.0, "parting_Mo1–O3_Å": 2.41, "bonded": "Mo to 3 Mo and 3 Si; O to 1 Mo and 1 Si"}, "after": {"eV_against_the_top_on_the_structures_mesh": -0.55, "parting_Mo1–O3_Å": 3.68, "bonded": "Mo to 3 Mo and 3 Si; O to 2 Mo and 1 Si"}}, "at_the_top": {"bonds_to_the_slab_Å": {"Mo1–Mo(s)": [2.42, 2.85, 2.89], "Mo1–Si(s)": [2.63, 2.66, 2.84], "O3–Si(s)": [1.7], "O3–Mo(s)": [2.11]}, "own_bonds_Å": {"Mo1–Br2": 2.44, "Mo1–O3": 2.41}, "bader_charge_e": -1.16, "bader_charges_e": {"Mo1": 0.65, "Br2": -0.46, "O3": -1.35}, "work_function_eV": {"clean": 4.7, "with_it": 5.2}, "d_band_centre_of_the_bonded_atoms_when_clean_eV": -0.34, "largest_move_of_a_slab_atom_Å": 0.18, "wavenumbers_cm-1": "60i 17 40 92 127 157 259 279 580", "structure_Å": "Mo1 0.00 0.00 0.91; Br2 0.41 -0.46 3.28; O3 0.23 2.39 0.95; Mo(s) -0.60 1.18 -1.65; Mo(s) 1.45 -0.20 -1.53; Mo(s) -1.00 -1.58 -0.62; Si(s) 1.62 1.91 0.10; Si(s) -2.50 0.43 0.10; Si(s) 1.37 -2.35 0.09; Mo(s) -0.18 3.88 -0.49"}}, "run_times": ["a search for a fragment's poses with the learned potential PET-MAD (75 atoms): 436 s on 16 vCPUs (AMD EPYC).", "a search for a step's saddles with the learned potential PET-MAD (75 atoms): 1,119 s on 16 vCPUs (AMD EPYC).", "rev-vdW-DF2 search for a saddle and its ends in our DFT code, with the learned potential PET-MAD choosing the steps, 2 runs (75 atoms): 1,114 to 1,988 s each on 16 vCPUs (AMD EPYC).", "rev-vdW-DF2 relaxation of a slab in our DFT code (72 atoms): 31 s on 16 vCPUs (AMD EPYC).", "rev-vdW-DF2 single point on a slab in our DFT code, with a search for lower electronic states, 3 runs (72 to 75 atoms): 19 to 378 s each on 16 vCPUs (AMD EPYC).", "r²SCAN+rVV10 single point on a slab in our DFT code, with a search for lower electronic states, 2 runs (72 to 75 atoms): 95 to 183 s each on 16 vCPUs (AMD EPYC).", "optB88-vdW single point on a slab in our DFT code, with a search for lower electronic states, 2 runs (72 to 75 atoms): 30 to 70 s each on 16 vCPUs (AMD EPYC).", "RPBE single point on a slab in our DFT code, with a search for lower electronic states, 2 runs (72 to 75 atoms): 39 to 57 s each on 16 vCPUs (AMD EPYC).", "searches for saddles and their ends with a learned potential, and not DFT (75 atoms): 16 s on one shared H100.", "rev-vdW-DF2 force constants of an adsorbate by finite differences in our DFT code (75 atoms): 381 s on 16 vCPUs (AMD EPYC)."]}